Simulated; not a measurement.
{"formula": "Ti8V2Ir", "space_group": "C2/m", "property": "magnetic ground state among collinear orders", "method": {"name": "r²SCAN", "program": "dft", "known_error": "On metals of V to Ni other than oxides and halides in our tests, it told rightly whether a magnet has a net moment or is an antiferromagnet in 82 of 96, made strong magnets' net moments 14% too large on average, and gave moments to 13 of 22 that have no magnetic order. Its competing phases and elements may have used any of our builds. Put on one zero, their energies agreed within 0.13 meV per atom in nine of ten, but about one magnetic run in fifty ended in another state."}, "notes": ["The moments are spins alone, and a site's is that within a sphere whose radius is about 0.4 of its atom's shortest bond.", "A label such as Ti1 counts that element's sites, in the structure's order.", "The values with spin–orbit coupling rest on a further run, with no atom moved and the spins started along c. All the others leave it out.", "Plain r²SCAN's moments in the antiferromagnetic metals that we tested were about right where the measured ones are large, but 1 to 2 μB too high where those are about 2 μB or less. Plain r²SCAN also gives moments, small or large, to many metals that have no magnetic order."], "caution": "Some of these results are doubtful; see the notes after them.", "structure": {"cell": {"a": 15.012, "b": 4.458, "c": 5.336, "beta": 90.86}, "sites": [["Ti", "4i", 0.0859, 0, 0.4263], ["Ti", "4i", 0.1763, 0, 0.9067], ["Ti", "4i", 0.3548, 0, 0.7864], ["Ti", "4i", 0.4551, 0, 0.2657], ["V", "4i", 0.2695, 0, 0.3518], ["Ir", "2a", 0, 0, 0]], "relaxed_in": "r²SCAN", "starting_structure": "a calculated one from the Alexandria database"}, "values": {"magnetic_order": "antiferromagnetic", "kind_of_order_is_decided_in_this_method": true, "net_moment_μB_per_formula_unit": 0.0, "site_moments_μB": {"Ti1": [0.09, -0.09], "Ti2": [0.12, -0.12], "Ti3": [0.89, -0.89], "Ti4": [0.25, -0.25], "V": [1.82, -1.82]}, "with_spin_orbit": {"sizes_of_spin_moments_μB": {"Ti": {"from": 0.09, "to": 0.89}, "V": 1.82}}, "without_it_on_the_same_k_points": {"sizes_of_spin_moments_μB": {"Ti": {"from": 0.09, "to": 0.89}, "V": 1.82}}, "list_of_orders": [{"order": "spins opposed in none of the Ti3–V pairs at 2.70 Å, all of the V–V pairs at 2.79 Å, all of the Ti3–V pairs at 3.26 Å and none of the Ti3–Ti3 pairs at 4.78 Å", "energy_meV_per_magnetic_atom": -135}, {"order": "the ground state's order (spins opposed in none of the Ti3–V pairs at 2.70 Å, all of the V–V pairs at 2.79 Å, all of the Ti3–V pairs at 3.26 Å and all of the Ti3–Ti3 pairs at 4.78 Å)", "energy_meV_per_magnetic_atom": -133}, {"order": "spins opposed in none of the Ti3–V pairs at 2.70 Å, all of the V–V pairs at 2.79 Å, none of the Ti3–V pairs at 3.26 Å and all of the Ti3–Ti3 pairs at 4.78 Å", "energy_meV_per_magnetic_atom": -58}, {"order": "spins opposed in all of the Ti3–V pairs at 2.70 Å, none of the V–V pairs at 2.79 Å, all of the Ti3–V pairs at 3.26 Å and all of the Ti3–Ti3 pairs at 4.78 Å", "energy_meV_per_magnetic_atom": -13.8}, {"order": "spins opposed in all of the Ti3–V pairs at 2.70 Å, none of the V–V pairs at 2.79 Å, all of the Ti3–V pairs at 3.26 Å and none of the Ti3–Ti3 pairs at 4.78 Å", "energy_meV_per_magnetic_atom": 0}]}, "ground_state": {"method": "r²SCAN", "program": "dft", "energy_above_hull_meV_per_atom": 13}, "notes_on_the_results": {"notes": ["By their coarse meshes of k-points, the list's energies can be several meV off.", "Spins are opposed in all of the V–V pairs at 2.80 Å.", "This is the lowest state found from 27 collinear starts. The list's distances and energies, per V, are from rougher runs with fewer k-points, on the structure relaxed from parallel spins. With the two compared states relaxed and with the full k-points, this state lies 155 meV per V below the state that parallel spins led to. The order that is lowest in the list ends 2.7 meV per V above this one. Some spins of a parallel start turned over by themselves, so there is no relaxed parallel state to compare with. The list leaves out further states, from −47 up."]}}